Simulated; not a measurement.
{"formula": "NaCr2AmO8", "space_group": "I-4m2", "property": "refractive index and optical absorption", "method": {"name": "r²SCAN by independent particles, moved to HSE06's gap, without excitons, local fields, phonons or spin–orbit coupling", "program": "dft", "known_error": "In our test on PbTe, whose gap spin–orbit coupling nearly closes, this method falsely made it a solar cell of 28% efficiency."}, "notes": ["Spin–orbit coupling, which is left out, splits a partly filled f shell, and may change the gap and this spectrum markedly.", "The onsets share the error of HSE06's gap. We have no test on such magnets, and in our tests on four magnetic dioxides of actinides HSE06 missed the measured gap by 0.3 eV on average.", "Coordinates of k are in the reciprocal axes of the conventional cell.", "The remaining notes are on the crystal's structure and ground state.", "Nearly all the compounds of Am from which the hull is built are copies of like elements' compounds, so a missing competing phase is likelier than usual.", "A partly filled 5f shell has several states in r²SCAN, and a calculation can end in one that is up to 0.1 eV per atom above the lowest, with another gap and another ranking of the magnetic orders. In our tests against measurement, r²SCAN bound trivalent americium too weakly, by about 0.8 eV for each Am atom, and tetravalent by 0.4. So it can make americium divalent where it really isn't.", "The ground state's moments on americium are the spins alone, without the orbital moments that spin–orbit coupling brings. In trivalent americium, the usual kind, the orbital moment cancels the spin, so americium may really have no moment.", "r²SCAN puts the filled 5f levels of americium too high and the empty ones too low, so the real gap may be much wider than r²SCAN's, as it was by 1.5 to 2 eV in our tests of three dioxides.", "The ground state's two gaps alone don't show whether spin–orbit coupling has inverted the bands.", "With spin–orbit coupling a gap in r²SCAN is usually too narrow, unless the bands are inverted, so it needn't be nearer the real one than the gap without.", "r²SCAN can choose the wrong magnetic order, or give one to a crystal that really has none."], "caution": "Some of these results are doubtful; see the notes after them.", "values": {"refractive_index_at_long_wavelengths": 2.16, "electronic_permittivity": 4.67, "refractive_index_at_589_nm": 2.32, "refractive_index_at_589_nm_by_polarisation": {"across c": 2.28, "along c": 2.41}, "birefringence_at_long_wavelengths": 0.124, "birefringence_at_589_nm": 0.139, "abbe_number": null, "onset_of_direct_absorption_at_1_per_μm_eV": 2.28, "onset_above_band_gap_eV": 0.03, "onset_of_direct_absorption_at_10_per_μm_eV": 3.12, "direct_absorption_at_589_nm_per_μm": 0, "efficiency_of_an_ideal_solar_cell_0.5_μm_thick_by_direct_absorption_percent": 15.6}, "structure": {"cell": {"a": 7.248, "c": 6.288}, "sites": [["Na", "2a", 0, 0, 0], ["Cr", "2b", 0, 0, 0.5], ["Cr", "2c", 0, 0.5, 0.25], ["Am", "2d", 0, 0.5, 0.75], ["O", "8i", 0.1827, 0, 0.3456], ["O", "8i", 0.3231, 0, 0.9133]], "relaxed_in": "r²SCAN", "starting_structure": "a guess, made by putting other elements into another crystal's structure, with its cell estimated from like compounds, by learned potentials and a fit to DFT's volumes"}, "ground_state": {"method": "r²SCAN", "program": "dft", "energy_above_hull_meV_per_atom": 0, "magnetic_order": "ferromagnetic", "kind_of_order_is_decided_in_this_method": false}, "notes_on_the_results": {"notes": ["Spin–orbit coupling takes much of r²SCAN's gap, so this spectrum, which lacks it, may be far from the real one.", "Every transition is moved up by 1.66 eV, which makes the least direct gap 2.28 eV, as in HSE06. The band gap in HSE06 is 2.26 eV, and without phonons nothing is absorbed between the two.", "The transition across r²SCAN's least direct gap, at a point near k = (0.5, 0.5, 0.1), is forbidden or nearly so: its Kane energy 2|p|²/m is under 0.01 eV. The first transition at that point whose mean Kane energy is 1 eV or more lies 3.06 eV higher.", "The polarisations' onsets lie close together: their spread, from where one reaches 1 per μm to where all do, is 0.04 eV.", "Up to 9 eV, the mean ε₂, smoothed by 0.1 eV, has 5 peaks, of which the lowest in energy and the most prominent are 2.2 at 3.3 eV, 2.2 at 3.7 eV, 7.7 at 5.3 eV and 4.3 at 7.3 eV.", "The mean index rises by 0.1243 from 656 to 486 nm, for an Abbe number of 10.6, which doesn't count, since the crystal absorbs at or near those wavelengths.", "Sunlight (AM1.5G) offers 9.7 mA/cm² above the band gap of 2.26 eV, of which a film 500 nm thick on a mirror, with no reflection at its front, absorbs 8.7. With only the radiative loss of a perfect absorber with that gap, a film's efficiency would be 15.6%. That is as uncertain as the absorption near the edge.", "The shift exceeds the gap that it corrects, so the strength of the absorption near the edge is uncertain. Where that absorption is strong, the index is uncertain too, even at long wavelengths. In a magnet one shift for all transitions is crude, and those within an ion's own shell, which colour many such crystals, are missing. Its magnetic order, with its orbitals, has less symmetry than the given structure, and so adds to any difference between polarisations. Domains, or warmth, would average that part out. With Am, spin–orbit coupling could lower the edge by anything from almost nothing to about 1.2 eV, and no value from this spectrum is corrected for that. If p, d or f levels of Am form a band edge, spin–orbit coupling mixes them, which can brighten a weak or forbidden transition, though not one that parity forbids. r²SCAN misplaces the f levels of Am, so the transitions from or to them are unreliable.", "The order of its spins splits polarisations that the given structure makes alike, so the spread of the onsets is unsure, and the birefringence may owe something to that order.", "The remaining notes are on the crystal's structure and ground state.", "A distortion to a lower symmetry strains the crystal by up to 0.4% and shifts atoms by up to 0.02 Å, which is averaged out in the structure that is given."]}, "run_times": {"this_property": ["HSE06 single point with band energies, 2 runs (12 atoms, 45 k-points, bands at 6 k-points, spin-polarised): 82 s to 2.8 min each on 16 vCPUs.", "PBEsol+U single point, 2 runs (12 atoms, 3×3×3 k-mesh, spin-polarised): 14 to 18 s each on 4 vCPUs (Intel Xeon).", "PBEsol+U search for the lowest filling of the orbitals (12 atoms, 3×3×3 k-mesh, spin-polarised, light settings): 1.8 min on 4 vCPUs (Intel Xeon).", "r²SCAN single point with independent-particle optics, 2 runs (12 atoms, 240 k-points, spin-polarised): 2.6 min (1 k-point for the optics, 38 empty bands) and 14 min (59 empty bands, k·p interpolation between the k-points) on 4 vCPUs (Intel Xeon).", "Together these used 2.4 vCPU-hours."]}}